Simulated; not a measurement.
{"formula": "SnB4O7", "space_group": "Pmn2_1", "property": "surface energy and band edges", "of": {"face": "(1 0 0)", "termination": "half a plane of SnO, with B at 1.33 Å beneath it as cut"}, "method": {"name": "r²SCAN on a slab, with HSE06 for the band edges that are marked so", "program": "dft", "known_error": "In our tests on ten faces, ionisation energies were on average 0.4 eV off in HSE06 and 0.8 in r²SCAN, and up to 1.1 and 1.7 too low (MgO), and seven faces' affinities 0.3 and 0.4 eV off on average, and up to 0.9 and 1.2; the surface energy is untested."}, "notes": ["The cut parts groups that share a corner in the crystal, and leaves the bridging O on only one of them. Such a face may bond again in a way that wasn't found, and lie much lower.", "The band edges are the crystal's own, and leave out the face's states in the gap.", "The cut leaves half of one plane on each side, and a face that ends in a whole plane can have very different values.", "The slab is bare and stoichiometric. A learned potential (PET-OMat) chose its cut and starting positions, from which r²SCAN relaxed it, with its middle held. A reconstruction may have been missed.", "The values leave out spin–orbit coupling.", "The remaining notes are on the crystal's structure and ground state.", "The measured crystal that matches it was made under high pressure, and may be only metastable at normal pressure.", "The gap in r²SCAN is typically 20 to 30% too narrow, by our tests."], "structure": {"cell": {"a": 10.872, "b": 4.451, "c": 4.237}, "sites": [["Sn", "2a", 0, 0.1705, 0], ["B", "4b", 0.1227, 0.6721, 0.445], ["B", "4b", 0.2489, 0.8238, 0.9143], ["O", "2a", 0, 0.768, 0.3361], ["O", "4b", 0.1382, 0.7273, 0.7744], ["O", "4b", 0.143, 0.3591, 0.3645], ["O", "4b", 0.2189, 0.8713, 0.2684]], "relaxed_in": "r²SCAN", "starting_structure": "a measured one from the Crystallography Open Database", "slab": {"atoms": 96, "thickness_A": 21.7, "surface_cell": {"a": 4.45, "b": 8.47, "gamma": 90.0}}}, "values": {"surface_energy_J_per_m2": 0.71, "ionisation_energy_eV": 5.61, "electron_affinity_eV": 1.55, "ionisation_energy_hse06_eV": 6.03, "electron_affinity_hse06_eV": 1.24, "gap_at_face_eV": 3.64, "empty_surface_states_below_conduction_bottom_eV": 0.42, "tensile_surface_stress_averaged_over_directions_N_per_m": -1.3, "outer_atoms_move_out_from_slab_middle_A": {"Sn": 0.0, "O": 0.19}}, "ground_state": {"method": "r²SCAN", "program": "dft", "energy_above_hull_meV_per_atom": 0, "magnetic_order": "none"}, "notes_on_the_results": {"notes": ["The cut breaks 5.3 B–O (1.47 Å) and 5.3 Sn–O (2.35 Å) bonds per nm², besides 5.3 Sn–O (2.66 Å) contacts, for the two new faces together.", "Another cut of this face gives 0.66 J/m², as the mean of its two sides."]}, "run_times": {"this_property": ["The learned potential PET-OMat, first guess at the structure, which DFT may not use (24 atoms): 10 s on 4 vCPUs (Intel Xeon).", "The learned potential PET-OMat, screening and relaxations of candidate slabs, 3 runs (at most 128 atoms): from 2.2 min (1 face) to 12 min (13 faces) on 16 vCPUs, summing to 17 min.", "r²SCAN relaxation in a fixed cell, 8 runs (cell with vacuum): from 13 s (24 atoms, 16 k-points, 7 steps) to 1.8 min (120 atoms, 8 k-points, 7 steps) on 16 vCPUs (AMD EPYC), summing to 6.1 min.", "r²SCAN single point, 10 runs: from 11 s (48 atoms, 45 k-points) to 61 s (48 atoms, 25 k-points, cell with vacuum) on 16 vCPUs, summing to 5.6 min.", "r²SCAN single point, 7 runs: from 11 s (24 atoms, 9 k-points, cell with vacuum) to 42 s (72 atoms, 6 k-points, cell with vacuum) on 4 vCPUs (AMD EPYC), summing to 2.6 min.", "r²SCAN single point with band energies, 4 runs (cell with vacuum): from 60 s (48 atoms, 25 k-points, bands at 56 k-points) to 2.0 min (120 atoms, 10 k-points, bands at 21 k-points) on 16 vCPUs (AMD EPYC), summing to 6.5 min.", "r²SCAN single point with band energies, 2 runs (24 atoms, 36 k-points, bands at 1 k-point): 11 s each on 4 vCPUs (AMD EPYC).", "HSE06 single point with band energies (24 atoms, 36 k-points, bands at 1 k-point): 33 s on 16 vCPUs (AMD EPYC).", "HSE06 single point, 4 runs (cell with vacuum): from 55 s (24 atoms, 9 k-points) to 23 min (72 atoms, 6 k-points) on 16 vCPUs (AMD EPYC), summing to 40 min.", "Together these used 21 vCPU-hours.", "These runs were for 4 cuts of its faces together."]}}